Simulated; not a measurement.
{"formula": "Pt2NiAl", "space_group": "Cmmm", "property": "magnetic moments under pressure", "method": {"name": "r²SCAN, from cells of slightly less and more volume with the shape and atoms relaxed, at 0 K", "program": "dft", "known_error": "In our tests of r²SCAN on three strongly magnetic metals, the net moment's fall with pressure was within 12% of the measured one in two of them, but three times too small in YFe₂, and in 29 crystals whose d ln m/d ln V was 1 or more, another meta-GGA found no magnetic order in half, and typically differed by a factor of two in the rest."}, "notes": ["The values leave out spin–orbit coupling.", "The remaining notes are on the crystal's structure and ground state.", "r²SCAN can give a metal moments that are too large, or that the real one lacks, and can choose the wrong order."], "caution": "The crystal's structure or ground state is in some doubt; see the notes after the results.", "structure": {"cell": {"a": 5.519, "b": 6.965, "c": 2.826}, "sites": [["Pt", "4e", 0.25, 0.25, 0], ["Ni", "2c", 0.5, 0, 0.5], ["Al", "2d", 0, 0, 0.5]], "relaxed_in": "r²SCAN", "starting_structure": "a calculated one from the Alexandria database"}, "values": {"log_moment_slope_with_log_volume": 2.97, "hydrostatic_bulk_modulus_GPa": 220}, "ground_state": {"method": "r²SCAN", "program": "dft", "energy_above_hull_meV_per_atom": 45, "magnetic_order": "ferromagnetic", "kind_of_order_is_decided_in_this_method": false}, "notes_on_the_results": {"notes": ["With 2% less and more volume (steps of 0.02 in ln V), and the shape and atoms relaxed, in the same magnetic order, the pressure changes by +4.62 and −4.17 GPa, which is a bulk modulus of 220 GPa. Each 1% of volume changes a by 0.30%, b by 0.41% and c by 0.29%.", "The integral of the spin density's size, which is 0.26 μB per atom, changes by −5.96% when squeezed and by +5.93% when stretched, so d ln m/d ln V is 2.97. The net moment changes by −0.049 and +0.050 μB per formula unit.", "The remaining notes are on the crystal's structure and ground state.", "The crystal lies 45 meV per atom above another structure of this formula, one from Alexandria in space group P4/mmm.", "The magnetic order is undecided, since the lowest states are too close to rank with confidence."]}, "run_times": {"this_property": ["r²SCAN relaxation in a fixed cell, 8 runs (4 atoms, 3,888 k-points, spin-polarised, 1 step): 8 to 66 s each on 16 vCPUs, summing to 4.0 min."]}}